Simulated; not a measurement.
{"formula": "CuHP2O6", "space_group": "C2/c", "property": "Bader charges", "method": {"name": "r²SCAN+rVV10, with Bader's analysis of the density", "program": "our DFT code", "known_error": "In our tests on over 100 crystals, our DFT code's and VASP's mean charges of an element differed by 0.01 e in the median, and by about 0.3 e at most, in perchlorates, where our DFT code's match a calculation with all the electrons."}, "notes": ["Sites are numbered by element in the order of the structure's list, and are given only where an element's atoms differ by 0.05 e or more.", "A Bader charge is not an oxidation state: in a salt it's usually smaller, and in an alloy it also counts how the atoms share the space.", "Our own script averages the atoms' charges, and gives any maximum of the density on a bond between two like atoms of a non-metal or metalloid to those atoms.", "The remaining notes are on the crystal's structure and ground state.", "r²SCAN binds monovalent Cu in oxides too weakly against divalent Cu and the metal, by about 0.1 eV for each Cu atom in our test against measurement. So it makes Cu₂O unstable against CuO and Cu, though the real one is stable.", "r²SCAN+rVV10 puts Cu's and Ag's filled d levels too high, so such a compound's gap is typically 0.8 to 1.5 eV too narrow, and can close."], "structure": {"cell": {"a": 10.563, "b": 9.921, "c": 4.59, "beta": 108.69}, "sites": [["Cu", "4e", 0, 0.0917, 0.25], ["H", "4e", 0, 0.6963, 0.25], ["P", "8f", 0.1857, 0.4106, 0.6449], ["O", "8f", 0.093, 0.2983, 0.6571], ["O", "8f", 0.1451, 0.4564, 0.2937], ["O", "8f", 0.1696, 0.1165, 0.2215]], "relaxed_in": "r²SCAN+rVV10", "starting_structure": "a calculated one from the Alexandria database"}, "values": {"mean_charges_e": {"Cu": 0.75, "H": 0.69, "P": 3.88, "O": -1.53}, "charges_of_unlike_sites_e": {"O1": -1.5, "O2": -1.6, "O3": -1.5}, "mean_basin_volumes_Å3": {"Cu": 15.9, "H": 1.0, "P": 2.8, "O": 15.2}}, "ground_state": {"method": "r²SCAN+rVV10", "program": "our DFT code", "energy_above_hull_meV_per_atom": 58, "magnetic_order": "none"}, "run_times": {"this_property": ["Our DFT code, r²SCAN+rVV10 single point with Bader charges (20 atoms, 168 k-points): 19 s on 16 vCPUs (Intel Xeon)."]}}